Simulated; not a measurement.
{"formula": "Y4GaCTe", "space_group": "Cmcm", "property": "optical response and colour of a metal", "method": {"name": "r²SCAN", "program": "dft", "known_error": "In our tests on 21 metals, its reflectance near 633 nm missed the measured one by 4 percentage points in the median, but by 19 to 28 in copper, TiN and AuAl₂, and in an earlier test by 38 in VN."}, "notes": ["The spectrum is that of independent particles, without local fields or spin–orbit coupling. The free electrons' damping isn't calculated, but taken as 0.1 eV. The transitions between bands are smeared by 0.1 eV, and their lifetimes, which would smooth peaks and dips, are left out.", "A reflectance is a flat surface's at normal incidence, and the colour is that of its mirror reflection in daylight. They and ε are means over polarisations. The film is free-standing and has that mean ε, and the sunlight is AM1.5G. The sphere is far smaller than the wavelength, and a value for a range is a mean over photon energy.", "The lowest plasmon is taken as the first energy at which ε₁ rises through zero with an ε₂ under 2, or under 5 if that zero is sharp. The strongest peak of energy loss can lie far higher. Over 8 eV ε₁ often grazes zero, so the plasmon can be many eV wide, and another zero could have counted. Its energy hasn't been tested against measurement."], "values": {"unscreened_plasma_energy_of_free_electrons_eV": 2.09, "least_unscreened_plasma_energy_over_polarisations_eV": 1.84, "polarisation_of_plasmon_and_onset": "along c", "lowest_plasmon_eV": 14.43, "interband_onset_eV": null, "reflectance_percent": {"450 nm": 37, "550 nm": 42, "633 nm": 48, "650 nm": 47}, "permittivity_at_633_nm": {"ε1": 0.69, "ε2": 15}, "interband_ε2": {"0.5 eV": 39, "0.75 eV": 23, "1 eV": 21, "1.25 eV": 20, "1.5 eV": 20, "2 eV": 14, "3 eV": 9.2, "5 eV": 7.1}, "colour_CIELAB": {"L*": 72, "a*": 3, "b*": 8, "C*": 8}, "sunlight_absorbed_by_an_opaque_piece_percent": 52, "daylight_through_a_10_nm_film_percent": 37, "width_of_hyperbolic_range_eV": 0.0, "absorption_of_a_small_sphere_in_water_um2_per_um3": {"400 to 700 nm": 20, "700 to 1350 nm": 6.6}, "mean_interband_ε2_from_800_to_2500_nm": 23}, "structure": {"cell": {"a": 6.716, "b": 15.424, "c": 6.752}, "sites": [["Y", "4c", 0, 0.0813, 0.25], ["Y", "4c", 0, 0.4071, 0.25], ["Y", "8d", 0.25, 0.25, 0], ["Ga", "4c", 0, 0.8848, 0.25], ["C", "4c", 0, 0.2461, 0.25], ["Te", "4c", 0, 0.6074, 0.25]], "relaxed_in": "r²SCAN", "starting_structure": "a calculated one from the Alexandria database"}, "ground_state": {"method": "r²SCAN", "program": "dft", "energy_above_hull_meV_per_atom": 100, "magnetic_order": "none"}, "notes_on_the_results": {"notes": ["The free electrons' plasma energy is 2.09 eV (1.8 along a, 2.1 along b and 2.3 along c). The plasmon is given for light polarised along c, where the crystal conducts best. That polarisation's ε₁ first rises through zero at 0.70 eV, but with an ε₂ of 28 that is too damped to count as a plasmon. The lowest zero that is sharp, or has little loss, is the plasmon at 14.43 eV.", "For light polarised along c, the ε₂ of the transitions between bands is already over 1 at 0.3 eV, the lowest energy that is looked at, so no onset is given. A clear window, in which it stays under 1 just above the plasmon, is looked for only where the plasmon lies under 5 eV.", "At 633 nm, by axis, ε is 1.8 + 15i along a, −0.63 + 14i along b and 0.86 + 15i along c.", "The absorption of a small sphere of it in water has no strong, clear peak between 0.5 and 5 eV, but rises to 58 μm² per μm³ by 5 eV. The sphere's plasmon needs ε₁ near −3.5 and a small ε₂.", "From 4.75 eV to 5.63 eV, ε₁ is negative for one polarisation and positive for another, and that is the widest of several such stretches. But to count as hyperbolic it has to be larger in size than ε₂ in both, and no such range is 0.05 eV wide. Within that stretch it comes nearest at 5.16 eV, where ε is −1.6 + 6.4i along a, 2.8 + 7.5i along b and −0.40 + 6.3i along c."]}, "run_times": {"this_property": ["r²SCAN single point with independent-particle optics (14 atoms, 200 k-points, 100-point k-mesh for the optics, 216 bands, k·p interpolation between the k-points): 2.6 min on 4 vCPUs (AMD EPYC)."]}}